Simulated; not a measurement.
{"material": "HfO2 with Y on 6.25% of the cation sites and compensating vacancies on 1.56% of the O sites, with the dopants filling adjacent cation planes in turn, normal to the polar phase's b axis, stress-free", "series": ["HfO2 with 2 Y on cation sites and 1 anion vacancy, in a cell of 32 formula units, stress-free: the dopants' arrangement changes", "HfO2 with 2 X on cation sites and 1 anion vacancy, in a cell of 32 formula units, with the dopants filling adjacent cation planes in turn, normal to the polar phase's b axis, stress-free: the element X changes", "HfO2 with 2n Y on cation sites and n anion vacancies, in a cell of 32 formula units, with the dopants filling adjacent cation planes in turn, normal to the polar phase's b axis, stress-free: the number n changes"], "method": "Plane-wave PAW DFT in our DFT code, with static nuclei, in a neutral periodic cell of 32 formula units, Hf30Y2O63. Structures were searched with the learned potential PET-MAD, which also proposed the steps, and relaxed on r²SCAN+rVV10's forces at the k-point (¼, ¼, ¼). Values in r²SCAN, PBEsol and LDA are each relaxed again in that functional, on its own lattice, and HSE06's are single points on the r²SCAN+rVV10 structures. Energies, gaps and charges are taken on four k-points that include Γ, after a search for lower electronic states, which also tries spin in the main method, and in the others if the gap is narrow. A gap is between the last filled and the first empty level there, a defect's included. The smooth cutoff is centred at 570 eV, or 510 eV in HSE06. The cell's edges are free and its angles held, but for the monoclinic phase's own. The polar phase's long axis is a, its polar and spacer layers alternate along b, and its polar axis is c. Space groups are those of the pure oxides. Each phase was tested for a plateau by relaxing its atoms further, towards 0.001 eV/Å, and then its cell if they moved, and any fall of over 0.5 meV per formula unit was kept. Coordinations are Hoppe's effective ones, with their weighted bond lengths. PET-MAD tried each compensating vacancy or guest anion on each site in turn, separately in each stress-free phase. The search for the tetragonal phase leans against forms in which Hf and Zr lose their eighth bond, and of two searches for a sevenfold phase, one that keeps it whole is preferred to one that half collapses. Two cells' levels are lined up by the mean electrostatic potential at their O atoms. There is no vibrational, surface or interface energy.", "known_errors": ["The checks against measurements give mean differences, for r²SCAN+rVV10 unless another method is named. Our marks were set beforehand. A value's is in brackets, and changes between compositions or stresses have to be within 50% of their size, with 80% going the right way.", "The polar phase's lattice constants, against measured ones of HfO2 with Ce, Y or Zr and of ZrO2: 0.6% off on 16 values (mark 1%). This met our marks.", "The HSE06 gap, against a film of Hf0.5Zr0.5O2: 6% too high on 1 value (mark 10%). This met our marks.", "The tetragonal phase's energy over the monoclinic's at 0 K, against the heats of that change in hot HfO2 and ZrO2: 28% too high on 2 values (mark 30%); the change is 98% off. This missed our marks.", "Whether the dopants with which one lab found a high remanent polarisation (Y, La, Sr, Ba, Nd, Sm and Er) favour polar over monoclinic HfO2, at 6.25%, more than those with a low one (Al, Ga, In, Mg, Co and Ni): 42 of 42 pairs go the right way. This met our marks. The order within either group wasn't tested.", "Which way HfO2's phases move with more Y, Sr, Ba, Mg or Ce, against experiment: 5 of 6 go the right way. This met our marks. The wrong one is Mg's.", "Other dopants weren't checked, nor the effects of vacancies or strain.", "VASP's r²SCAN+rVV10 differs by 6% on 23 energies (of 36 meV per formula unit on average).", "In undoped crystals, on 33 energies (of 47 meV per formula unit on average), the differences from the RPA are 6% for r²SCAN+rVV10, 33% for r²SCAN, 13% for PBEsol, 35% for LDA and 50% for HSE06.", "A doped cell's stress-free phases are searched twice, the second time harder. So a lower form may remain.", "Another quasi-random arrangement of the dopants changed 84 energies between phases by 24% on average, and 28 meV per formula unit at most."], "doubts": ["Some of these results are doubtful; see the notes after them."], "energy_over_the_polar_phase_meV_per_formula_unit": {"monoclinic (P2₁/c)": {"r²SCAN+rVV10": -36.4, "r²SCAN": -53.3, "PBEsol": -52.8, "LDA": -41.4, "HSE06": -62.6, "methods_agree_on_the_sign": "yes"}, "antipolar orthorhombic (Pbca)": {"r²SCAN+rVV10": -16.7, "r²SCAN": -13.4, "PBEsol": -14.0, "LDA": -15.6, "HSE06": -11.2, "methods_agree_on_the_sign": "yes"}, "tetragonal (P4₂/nmc)": {"r²SCAN+rVV10": 45.0, "r²SCAN": 46.9, "PBEsol": 40.2, "LDA": 32.0, "HSE06": 41.8, "methods_agree_on_the_sign": "yes"}, "non-polar orthorhombic (Pbcn)": {"r²SCAN+rVV10": 89.9, "r²SCAN": 46.1, "PBEsol": 83.2, "HSE06": 22.4, "methods_agree_on_the_sign": "yes among these, but there is no value in LDA"}}, "lowest_of_these": {"r²SCAN+rVV10": "monoclinic", "r²SCAN": "monoclinic", "PBEsol": "monoclinic", "LDA": "monoclinic", "HSE06": "monoclinic"}, "changes": {"from": "HfO2 with Y on 6.25% of the cation sites and compensating vacancies on 1.56% of the O sites, stress-free", "the polar phase's own energy, in meV per formula unit": {"r²SCAN+rVV10": 3.0, "r²SCAN": 3.1, "PBEsol": 3.3, "LDA": 3.3, "HSE06": 3.8, "methods_agree_on_the_sign": "yes"}, "the monoclinic (P2₁/c) phase's energy over the polar phase's, in meV per formula unit": {"r²SCAN+rVV10": -3.0, "r²SCAN": -3.3, "PBEsol": -3.2, "LDA": -3.3, "HSE06": -3.7, "methods_agree_on_the_sign": "yes"}, "the antipolar orthorhombic (Pbca) phase's energy over the polar phase's, in meV per formula unit": {"r²SCAN+rVV10": -2.3, "r²SCAN": -1.6, "PBEsol": -3.8, "LDA": -5.7, "HSE06": -2.4, "methods_agree_on_the_sign": "too close to tell"}, "the tetragonal (P4₂/nmc) phase's energy over the polar phase's, in meV per formula unit": {"r²SCAN+rVV10": 4.2, "r²SCAN": 4.8, "PBEsol": 2.7, "LDA": 6.4, "HSE06": 2.6, "methods_agree_on_the_sign": "yes", "note": "The other case's record lists a doubt on this."}, "the non-polar orthorhombic (Pbcn) phase's energy over the polar phase's, in meV per formula unit": {"r²SCAN+rVV10": 0.5, "r²SCAN": -2.5, "PBEsol": -2.0, "HSE06": -7.5, "methods_agree_on_the_sign": "too close to tell among these, but there is no value in LDA", "note": "The other case's record lists a doubt on this."}, "the polar phase's gap, in eV": {"r²SCAN+rVV10": 0.06, "r²SCAN": 0.06, "PBEsol": 0.04, "LDA": 0.04, "HSE06": 0.06, "methods_agree_on_the_sign": "yes"}, "the polar phase's last filled and first empty levels, in eV": {"HSE06": [-0.01, 0.05]}}, "phases": {"polar orthorhombic (Pca2₁)": {"search": "PET-MAD relaxed 91 starts, of which 91 kept this phase, and r²SCAN+rVV10 refined 14.", "r²SCAN+rVV10": {"a_b_c_A": [5.246, 5.034, 5.069], "volume_per_cation_site_A3": 33.46, "by_element": {"Y": {"coordination": 6.4, "bond_A": 2.257, "bader_charge_e": 2.24}, "Hf": {"coordination": 6.7, "bond_A": 2.129, "bader_charge_e": 2.73}, "O": {"coordination": 3.4, "bond_A": 2.132, "bader_charge_e": -1.37}}, "mean_anion_shifts_from_fluorite_A": {"tetragonal_along_a": 0.345, "polar_along_c": 0.275, "antipolar_along_c": 0.277}, "rms_shift_from_the_pure_phase_A": 0.1}, "r²SCAN": {"a_b_c_A": [5.263, 5.046, 5.085]}, "PBEsol": {"a_b_c_A": [5.243, 5.033, 5.067]}, "LDA": {"a_b_c_A": [5.196, 4.992, 5.022]}, "gap_eV": {"r²SCAN+rVV10": 3.89, "r²SCAN": 3.97, "PBEsol": 3.46, "LDA": 3.42, "HSE06": 5.0}, "lowest_sites_found": [{"what": "anion vacancy", "bonded_sites": ["Hf", "Hf", "Y"], "nearest_dopant_A": 2.0}]}, "monoclinic (P2₁/c)": {"search": "PET-MAD relaxed 91 starts, of which 91 kept this phase, and r²SCAN+rVV10 refined 11.", "r²SCAN+rVV10": {"a_b_c_A": [5.28, 5.114, 5.196], "angles_deg": [90.0, 90.0, 99.2], "volume_per_cation_site_A3": 34.62, "by_element": {"Y": {"coordination": 6.4, "bond_A": 2.24, "bader_charge_e": 2.23}, "Hf": {"coordination": 6.6, "bond_A": 2.124, "bader_charge_e": 2.72}, "O": {"coordination": 3.4, "bond_A": 2.13, "bader_charge_e": -1.36}}}, "r²SCAN": {"a_b_c_A": [5.31, 5.137, 5.195], "angles_deg": [90.0, 90.0, 99.4]}, "PBEsol": {"a_b_c_A": [5.288, 5.12, 5.188], "angles_deg": [90.0, 90.0, 99.5]}, "LDA": {"a_b_c_A": [5.232, 5.071, 5.154], "angles_deg": [90.0, 90.0, 99.5]}, "gap_eV": {"r²SCAN+rVV10": 4.04, "r²SCAN": 4.15, "PBEsol": 3.62, "LDA": 3.54, "HSE06": 5.15}, "last_filled_and_first_empty_levels'_shifts_from_the_polar_phase_eV": {"HSE06": [0.02, 0.17]}, "lowest_sites_found": [{"what": "anion vacancy", "bonded_sites": ["Hf", "Hf", "Y"], "nearest_dopant_A": 2.1}]}, "antipolar orthorhombic (Pbca)": {"search": "PET-MAD relaxed 91 starts, of which 91 kept this phase, and r²SCAN+rVV10 refined 14.", "r²SCAN+rVV10": {"a_b_c_A": [5.235, 5.009, 5.074], "volume_per_cation_site_A3": 33.26, "by_element": {"Y": {"coordination": 6.4, "bond_A": 2.257, "bader_charge_e": 2.24}, "Hf": {"coordination": 6.7, "bond_A": 2.131, "bader_charge_e": 2.73}, "O": {"coordination": 3.4, "bond_A": 2.134, "bader_charge_e": -1.37}}}, "r²SCAN": {"a_b_c_A": [5.245, 5.024, 5.09]}, "PBEsol": {"a_b_c_A": [5.232, 5.008, 5.072]}, "LDA": {"a_b_c_A": [5.19, 4.965, 5.026]}, "gap_eV": {"r²SCAN+rVV10": 4.12, "r²SCAN": 4.27, "PBEsol": 3.67, "LDA": 3.58, "HSE06": 5.23}, "last_filled_and_first_empty_levels'_shifts_from_the_polar_phase_eV": {"HSE06": [-0.12, 0.11]}, "lowest_sites_found": [{"what": "anion vacancy", "bonded_sites": ["Hf", "Hf", "Y"], "nearest_dopant_A": 2.0}]}, "tetragonal (P4₂/nmc)": {"search": "PET-MAD relaxed 91 starts, of which 91 kept this phase, and r²SCAN+rVV10 refined 15.", "r²SCAN+rVV10": {"a_b_c_A": [5.161, 5.075, 5.081], "volume_per_cation_site_A3": 33.27, "by_element": {"Y": {"coordination": 7.8, "bond_A": 2.303, "bader_charge_e": 2.26}, "Hf": {"coordination": 6.6, "bond_A": 2.133, "bader_charge_e": 2.73}, "O": {"coordination": 3.4, "bond_A": 2.142, "bader_charge_e": -1.37}}, "rms_shift_from_the_pure_phase_A": 0.21, "share_of_Hf_and_Zr_with_eight_bonds_of_those_that_vacancies_allow": 0.69}, "r²SCAN": {"a_b_c_A": [5.182, 5.089, 5.094]}, "PBEsol": {"a_b_c_A": [5.154, 5.074, 5.08]}, "LDA": {"a_b_c_A": [5.093, 5.026, 5.037]}, "gap_eV": {"r²SCAN+rVV10": 4.78, "r²SCAN": 4.81, "PBEsol": 4.23, "LDA": 4.25, "HSE06": 5.94}, "last_filled_and_first_empty_levels'_shifts_from_the_polar_phase_eV": {"HSE06": [0.03, 0.96]}, "lowest_sites_found": [{"what": "anion vacancy", "bonded_sites": ["Hf", "Hf", "Hf", "Hf"], "nearest_dopant_A": 4.0}]}, "non-polar orthorhombic (Pbcn)": {"search": "PET-MAD relaxed 91 starts, of which 91 kept this phase, and r²SCAN+rVV10 refined 8.", "r²SCAN+rVV10": {"a_b_c_A": [5.7, 4.944, 5.214], "volume_per_cation_site_A3": 36.73, "by_element": {"Y": {"coordination": 5.3, "bond_A": 2.214, "bader_charge_e": 2.25}, "Hf": {"coordination": 5.8, "bond_A": 2.079, "bader_charge_e": 2.73}, "O": {"coordination": 2.9, "bond_A": 2.084, "bader_charge_e": -1.37}}}, "r²SCAN": {"a_b_c_A": [5.746, 4.937, 5.24]}, "PBEsol": {"a_b_c_A": [5.712, 4.94, 5.215]}, "gap_eV": {"r²SCAN+rVV10": 4.0, "r²SCAN": 4.1, "PBEsol": 3.73, "HSE06": 5.17}, "last_filled_and_first_empty_levels'_shifts_from_the_polar_phase_eV": {"HSE06": [-0.29, -0.12]}, "lowest_sites_found": [{"what": "anion vacancy", "bonded_sites": ["Hf", "Hf", "Y"], "nearest_dopant_A": 2.1}]}}, "r²SCAN+rVV10_structure_of_the_polar_phase": {"cell_A": [[10.493, 0.0, 0.0], [0.0, 10.067, 0.0], [0.0, 0.0, 10.138]], "fractional_positions": {"Y": "0.0157 0.0103 0.0042; 0.0120 0.0058 0.5025", "Hf": "0.9861 0.2421 0.2522; 0.9844 0.2440 0.7499; 0.0185 0.5117 0.0030; 0.0179 0.5060 0.4957; 0.9847 0.7385 0.2506; 0.9886 0.7314 0.7330; 0.2342 0.0090 0.2527; 0.2337 0.0108 0.7535; 0.2656 0.2411 0.9995; 0.2653 0.2387 0.4998; 0.2358 0.5087 0.2503; 0.2347 0.5081 0.7507; 0.2700 0.7439 0.0020; 0.2704 0.7425 0.4983; 0.5188 0.0111 0.9987; 0.5176 0.0099 0.4988; 0.4832 0.2407 0.2506; 0.4833 0.2410 0.7481; 0.5115 0.5054 0.0007; 0.5160 0.5079 0.5015; 0.4843 0.7424 0.2519; 0.4832 0.7436 0.7489; 0.7371 0.0131 0.2466; 0.7360 0.0125 0.7452; 0.7673 0.2447 0.0001; 0.7662 0.2427 0.5008; 0.7329 0.5044 0.2519; 0.7325 0.5110 0.7521; 0.7475 0.7370 0.0089; 0.7650 0.7399 0.4972", "O": "0.1351 0.1472 0.1270; 0.1244 0.1519 0.3722; 0.1358 0.1477 0.6292; 0.1230 0.1563 0.8741; 0.0662 0.4139 0.1809; 0.1859 0.4114 0.4316; 0.0668 0.4148 0.6808; 0.1858 0.4160 0.9336; 0.1358 0.6462 0.1238; 0.1189 0.6432 0.3730; 0.1338 0.6467 0.6212; 0.1110 0.6506 0.8743; 0.0730 0.9064 0.1944; 0.1933 0.9085 0.4325; 0.0616 0.9122 0.7131; 0.1915 0.9095 0.9350; 0.3862 0.1048 0.1238; 0.3703 0.1039 0.3756; 0.3839 0.1057 0.6246; 0.3694 0.1050 0.8752; 0.3169 0.3399 0.1806; 0.4341 0.3395 0.4314; 0.3177 0.3421 0.6816; 0.4338 0.3392 0.9287; 0.3846 0.6051 0.1266; 0.3690 0.6048 0.3751; 0.3839 0.6053 0.6261; 0.3640 0.6077 0.8755; 0.3230 0.8411 0.1812; 0.4393 0.8383 0.4313; 0.3166 0.8410 0.6804; 0.4409 0.8405 0.9304; 0.6339 0.1450 0.1234; 0.6169 0.1438 0.3727; 0.6307 0.1474 0.6227; 0.6172 0.1455 0.8738; 0.5658 0.4075 0.1791; 0.6821 0.4097 0.4302; 0.5681 0.4121 0.6828; 0.6858 0.4169 0.9331; 0.6293 0.6409 0.1302; 0.6172 0.6441 0.3773; 0.6337 0.6461 0.6283; 0.6098 0.6433 0.8780; 0.5769 0.9035 0.1716; 0.6856 0.9097 0.4244; 0.5692 0.9110 0.6787; 0.6986 0.9100 0.9242; 0.8797 0.1165 0.1287; 0.8623 0.1118 0.3721; 0.8768 0.1151 0.6292; 0.8643 0.1129 0.8733; 0.8187 0.3447 0.1788; 0.9351 0.3387 0.4319; 0.8160 0.3467 0.6800; 0.9311 0.3515 0.9256; 0.8792 0.6077 0.1213; 0.8666 0.5980 0.3718; 0.8814 0.6011 0.6204; 0.8654 0.6431 0.8740; 0.8323 0.8525 0.1547; 0.9289 0.8260 0.4231; 0.8235 0.8447 0.6733"}}, "notes_on_the_results": {"doubts": ["The cell that is listed as tetragonal is so only on average. It has distorted with the cell's own period, and only 69% of the Hf and Zr that could have eight bonds keep them. An undistorted tetragonal phase would lie higher.", "In LDA, the Pbcn phase relaxed to a structure nearer to the polar phase. It ended 0.10 Å rms from the pure polar phase, with 0 atoms over 0.7 Å from its sites, and 6% of the way to another variant of it."]}, "run_times": ["one phase's search with PET-MAD, and its r²SCAN+rVV10 relaxations in our DFT code, 10 runs (95 atoms): 539 to 3,472 s each on 8 vCPUs (AMD EPYC, AMD EPYC 9755, Intel Xeon).", "tighter r²SCAN+rVV10 relaxations of the phases in our DFT code, 5 runs (95 atoms): 54 to 207 s each on 8 vCPUs (AMD EPYC, Intel Xeon).", "r²SCAN+rVV10 single points in our DFT code, with a search for lower electronic states and Bader charges (95 atoms): 2,261 s on 8 vCPUs (Intel Xeon).", "the phases, bands and saddle relaxed again in r²SCAN, in our DFT code, with steps from PET-MAD (95 atoms): 2,443 s on 8 vCPUs (Intel Xeon).", "tighter r²SCAN relaxations of the phases in our DFT code (95 atoms): 272 s on 8 vCPUs (AMD EPYC).", "r²SCAN single points in our DFT code, with a search for lower electronic states (95 atoms): 799 s on 8 vCPUs (AMD EPYC).", "the phases, bands and saddle relaxed again in PBEsol, in our DFT code, with steps from PET-MAD (95 atoms): 1,566 s on 8 vCPUs (Intel Xeon).", "tighter PBEsol relaxations of the phases in our DFT code (95 atoms): 389 s on 8 vCPUs (Intel Xeon).", "PBEsol single points in our DFT code, with a search for lower electronic states (95 atoms): 215 s on 8 vCPUs (AMD EPYC).", "the phases, bands and saddle relaxed again in LDA, in our DFT code, with steps from PET-MAD (95 atoms): 1,955 s on 8 vCPUs (AMD EPYC).", "tighter LDA relaxations of the phases in our DFT code (95 atoms): 200 s on 8 vCPUs (Intel Xeon).", "LDA single points in our DFT code, with a search for lower electronic states (95 atoms): 231 s on 8 vCPUs (Intel Xeon).", "HSE06 single points in our DFT code, with a search for lower electronic states (95 atoms): 2,828 s on 16 vCPUs (AMD EPYC).", "r²SCAN+rVV10 single points in our DFT code, with a search for lower electronic states (95 atoms): 189 s on 8 vCPUs (AMD EPYC).", "HSE06 single points in our DFT code, with a search for lower electronic states (95 atoms): 79 s on one H100."]}